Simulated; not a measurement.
{"formula": "Sc7Mg2", "space_group": "P-31m", "property": "plasma frequency and Fermi velocity", "method": {"name": "r²SCAN", "program": "The DFT code and BoltzTraP2 26.3.1", "known_error": "In our tests on 28 metals, its plasma frequencies missed the measured ones by 13% in the median and were mostly too high, most of all in the magnets Fe and FeSn, at 1.7 and 2.6 times the measured."}, "notes": ["BoltzTraP2 interpolated the bands from 5488 irreducible k-points. The sums over the Fermi surface are at 300 K, without spin–orbit coupling. The plasma frequency is Drude's, unscreened. All electrons are taken to have one mean free path λ, which isn't calculated. Correlations that make electrons heavier are left out.", "These are the figures of the magnetic order that is given, and can change much with that order.", "The remaining notes are on the crystal's structure and ground state.", "r²SCAN can give a metal moments that are too large, or that the real one lacks, and can choose the wrong order."], "structure": {"cell": {"a": 5.653, "c": 8.027}, "sites": [["Sc", "1a", 0, 0, 0], ["Sc", "6k", 0.3313, 0, 0.338], ["Mg", "2c", "1/3", "2/3", 0]], "relaxed_in": "r²SCAN", "starting_structure": "a calculated one from the Alexandria database"}, "values": {"plasma_frequency_eV": 1.8, "rms_fermi_velocity_1e5_m_per_s": 1.82, "resistivity_times_mean_free_path_1e-16_ohm_m2": 32.3, "lowest_plasma_frequency_eV": 1.45, "highest_plasma_frequency_eV": 1.95, "resistivity_times_mean_free_path_along_best_axis_1e-16_ohm_m2": 28.9, "resistivity_times_mean_free_path_along_worst_axis_1e-16_ohm_m2": 42.2, "spin_polarisation_of_current_percent": -10}, "ground_state": {"method": "r²SCAN", "program": "dft", "energy_above_hull_meV_per_atom": 66, "magnetic_order": "ferrimagnetic"}, "notes_on_the_results": {"notes": ["The plasma frequency is 1.95 eV in the ab plane and 1.45 along c, with a root mean square of 1.80.", "The resistivity times λ is 28.9 × 10⁻¹⁶ Ω m² in the ab plane and 42.2 along c, with a harmonic mean of 32.3.", "The mean plasma frequency is 1.20 eV for the majority spin and 1.34 eV for the minority spin, which add in squares. In these sums the two spins have 0.20 and 0.72 states per eV and atom, with root-mean-square velocities of 2.60 and 1.53 × 10⁵ m/s. With one relaxation time, the current's spin polarisation is 10%, in favour of the minority spin."]}, "run_times": {"this_property": ["r²SCAN single point with band energies, 18 runs (9 atoms, 375 k-points, spin-polarised): from 11 s (bands at 50 k-points) to 58 s (bands at 915 k-points) on 16 vCPUs (AMD EPYC), summing to 11 min.", "BoltzTraP2, band interpolation and Boltzmann transport, 5 runs (9 atoms, 22 bands): from 6 s (50 irreducible k-points) to 26 s (2,000 irreducible k-points) on 4 vCPUs (AMD EPYC), summing to 52 s.", "BoltzTraP2, band interpolation and Boltzmann transport (9 atoms, 22 bands, 5,488 irreducible k-points): 2.5 min on 32 vCPUs (AMD EPYC).", "Together these used 4.3 vCPU-hours."]}}